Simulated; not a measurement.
{"formula": "BiZn2VO6", "space_group": "P-1", "property": "point defect", "of": {"defect": "Sn on Bi's site"}, "method": {"name": "DD-RSH-CAM supercell at one k-point, with the atoms held where r²SCAN left them after a search in PBEsol, and corrected for its size", "program": "VASP 6.6.1, with our DFT code for the band gap and the permittivities, and pydefect 0.10.1 for the correction", "known_error": "Seventeen donors' levels were 0.19 eV from measured ones on average, but the six deeper than 0.1 eV were 0.4 off and the worst 1.7."}, "notes": ["Charges from +1 to −1 were calculated, in a supercell of 80 atoms whose images lie 10.5 Å apart. There, at one mean-value k-point, away from Γ, VASP relaxed nine defect structures with PBEsol, and then, with r²SCAN, the best at each charge that the defect held. A relaxation stops, often at its first step in the second functional, once it is predicted to gain under 4 meV more in the first or 8 meV in the second, and that gain is counted. One that runs out of steps may have up to 50 meV left. The size correction (after Kumagai and Oba) uses a static permittivity of 12.7 to 18.4 by axis.", "Only the nearest neighbours are listed, so longer bonds may be left out."], "caution": "Some of these results are doubtful; see the notes after them.", "values": {"host_band_gap_eV": 5.18, "stable_charges": [1, -1], "further_charges_may_be_stable": true, "transition_levels": [{"charges": "+1/-1", "above_valence_band_eV": 3.12, "below_conduction_band_eV": 2.06}]}, "structure": {"cell": {"a": 5.725, "b": 6.863, "c": 6.897, "alpha": 80.32, "beta": 79.11, "gamma": 80.56}, "sites": [["Bi", "2i", 0.2157, 0.2963, 0.2147], ["Zn", "2i", 0.2762, 0.9082, 0.5885], ["Zn", "2i", 0.2792, 0.3876, 0.6719], ["V", "2i", 0.2284, 0.8052, 0.1148], ["O", "2i", 0.009, 0.3131, 0.8941], ["O", "2i", 0.135, 0.6605, 0.6209], ["O", "2i", 0.1393, 0.9848, 0.279], ["O", "2i", 0.3373, 0.9058, 0.8823], ["O", "2i", 0.3581, 0.1904, 0.494], ["O", "2i", 0.4448, 0.6222, 0.1944]], "relaxed_in": "r²SCAN", "starting_structure": "a calculated one from the Materials Project"}, "ground_state": {"method": "r²SCAN", "program": "our DFT code", "energy_above_hull_meV_per_atom": 3, "magnetic_order": "none"}, "notes_on_the_results": {"notes": ["VASP then ran DD-RSH-CAM on three of the defect's structures and on the perfect cell, with the atoms held. Those are the states that were stable in r²SCAN or might become so, and the hybrid hasn't tested any other charge. The valence-band top is the perfect cell's highest level, moved by r²SCAN's step from its k-point to the true top, and the gap of 5.2 eV is DD-RSH-CAM's by our DFT code. These values leave out spin–orbit coupling, which narrows the ground state's gap by 0.03 eV. DD-RSH-CAM's share of exact exchange falls from 100% at short range to 22% at long range, which is the inverse of the crystal's electronic permittivity, and is half way between at 0.4 Å. Where a band edge is made of d levels whose shell isn't full, DD-RSH-CAM's gap can be far too wide: by 1 to 3 eV in the monoxides from MnO to NiO (Liu et al., 2020, J. Phys.: Condens. Matter 32, 015502). In our tests it is 0.7 eV too wide in TiO₂, whose shell is empty, and in LiCoO₂, whose cobalt has no moment, it is 6.5 eV where HSE06 gives 4.2.", "As the Fermi level rises through the gap, the defect's charge goes from +1 to −1. (+1/−1) lies 3.12 eV above the valence-band top and 2.06 eV below the conduction-band bottom. It takes more than one electron at once, but there the charge 0 lies 0.02 eV higher, so near that a negative U isn't shown.", "Counting from the valence-band top, the study from r²SCAN's energies, in HSE06's gap of 4.0 eV, has (+1/−1) at 2.32 eV. That puts (+1/−1) 1.73 eV below HSE06's conduction-band bottom.", "At a charge of −1, it has 3 O at 2.09 to 2.21 Å, where Bi had 3 O at 2.11 to 2.21 Å. At a charge of +1, it has 6 O at 2.00 to 2.34 Å, where Bi had 3 O at 2.11 to 2.21 Å.", "At a charge of 0, DD-RSH-CAM leaves a force of 0.9 eV/Å, net of any in the perfect cell, on an atom of a localised state that misses being stable by 0.02 eV, so that state might gain up to some tenths of an eV by relaxing.", "The remaining notes are on the crystal's structure and ground state.", "Without spin–orbit coupling, a wide gap in r²SCAN of an oxide of Bi is typically within about 10% of the measured edge of absorption."]}, "run_times": {"this_property": ["Our DFT code, r²SCAN DFPT permittivity and Born charges with their ground state (20 atoms, 36 k-points, further k-points of its own for the field's response): 16 s on 16 vCPUs (AMD EPYC).", "Our DFT code, RPA@r²SCAN dielectric matrix at one q-point with its ground state (20 atoms, 2 k-points, 1,084 empty bands, 150 eV screening cutoff): 25 s on 16 vCPUs (AMD EPYC).", "Our DFT code, DD-RSH-CAM single point (20 atoms, 30 k-points): 1.8 min on 16 vCPUs (AMD EPYC).", "Our DFT code, DD-RSH-CAM's screened stand-in single point with band energies (20 atoms, 30 k-points, bands at 5 k-points): 2.1 min on 16 vCPUs (AMD EPYC).", "Our DFT code, r²SCAN single point (20 atoms, 36 k-points): 10 s on 4 vCPUs (Intel Xeon Platinum 8488C).", "Our DFT code, HSE06 single point with band energies (20 atoms, 30 k-points, bands at 5 k-points): 3.4 min on 16 vCPUs (Intel Xeon).", "Our DFT code, r²SCAN single point with band energies (20 atoms, 80 k-points, bands at 4 k-points): 7 s on 16 vCPUs (Intel Xeon).", "Our DFT code, r²SCAN DFPT Γ-point phonons, permittivity and Born charges with their ground state (20 atoms, 36 k-points, further k-points of its own for the field's response): 37 s on 16 vCPUs (AMD EPYC).", "pydefect, finite-size charge corrections, 10 runs: 2 to 3 s each on 4 vCPUs, summing to 21 s.", "Its runs, timed or not, include those on the perfect crystal, and the semilocal search for the defect's structures."]}}